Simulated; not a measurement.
{"material": "In(101) on B-ended Ta₂B(001) (CuAl₂ structure)", "family": "metal films on borides", "design": {"metal": "In(101)", "substrate": "Ta2B(001):B"}, "interface": "In(101) on B-ended Ta₂B(001) (CuAl₂ structure)", "metal_structure": "body-centred tetragonal", "model": "A clean film on a clean face, at 0 K. It is strained to a common cell with at least six of its atoms to a layer, and never to a smaller one or a multiple of that, even where the two lattices match, so it usually meets the face at many different sites. The work of adhesion is the work to part them, or twice the metal's surface energy if that is less. The contact angle follows from it by the Young–Dupré equation.", "method": "r²SCAN+rVV10 with PAW at 450 eV, in the DFT code. The learned potential PET-MAD searched for the face's reconstruction and the film's placing, and DFT relaxed the lowest that it found, with the ceramic's lower half held and the film's outer layers rigid. There is no dipole correction. Each material's crystal and surface energy, and an insulator's band edges, were calculated once beforehand, and aren't among this design's timed runs.", "check_against_measurements": {"summary": "The work of adhesion was compared with published wetting, mostly read at second hand (Samsonov 1973, Passerone 2006 and 2007, and others). Nearly all is of liquid drops, whose works were divided by 0.78, the median ratio of the liquids' measured tensions to the calculated surface energies. On 18 pairs, changes were 1.21 J/m² off, against 1.36 for predicting none. All 18 were calculated to wet fully, though 13 were measured at over 90°, perhaps on oxidised faces. Each value is then twice the metal's surface energy, whatever the substrate. With one disputed pair, Cu on TiB₂, the method is no better than predicting no change. The height is unchecked. Those pairs are all on TiB₂, ZrB₂ and HfB₂, so the other borides are unchecked, as are films of Sb, Bi and compounds.", "properties": {"work of adhesion": {"bar": "missed, with an error in a change of 1.21 J/m² where at most 0.45 was allowed, and 55% of signs right where 80% were needed", "least_change_taken_as_resolved": "1.3 J/m²"}}}, "known_limit": "The work to part is the strained film's, while the metal's surface energy is the unstrained one. The contact angle, the cap on the work of adhesion and any interface energy therefore mix the two, and may be biased where the strain changes the film's area by over 5%, as it does in this cell. The size of that bias wasn't calculated.", "warnings": ["This face's ending names its highest atoms, or an ionic crystal's highest cation, which needn't make up its whole outer plane."], "caution": "Some of these results are doubtful; see the notes after them.", "work_of_adhesion_J_per_m2": 1.03, "work_to_part_J_per_m2": 2.09, "work_to_part_before_sides_relax_J_per_m2": 2.24, "work_to_part_by_PET_MAD_J_per_m2": 1.81, "given_back_as_sides_relax_J_per_m2": {"film": 0.12, "ceramic": 0.03}, "contact_angle_degrees": 0, "metal_surface_energy_J_per_m2": 0.52, "ceramic_surface_energy_mean_of_both_faces_J_per_m2": 3.34, "first_layer_above_highest_ceramic_atom_angstrom": 1.84, "first_layer_to_nearest_ceramic_atom": {"In–Ta": {"least_angstrom": 2.84, "mean_angstrom": 2.93, "film_atoms": 10, "film_atoms_near_the_least": 10, "near_means_within_angstrom": 0.35}, "In–B": {"least_angstrom": 2.46, "mean_angstrom": 2.68, "film_atoms": 10, "film_atoms_near_the_least": 8, "near_means_within_angstrom": 0.35}}, "in_the_top_angstrom_of_a_cell_of_the_bare_face": "2 B and 4 Ta", "area_angstrom2": 100.1, "film_principal_strains": [0.0503, 0.0029], "angle_as_laid_between_film_shortest_in_plane_bond_and_face_shortest_repeat_degrees": 31.0, "k_mesh": [5, 2, 1], "crystals": ["Ta₂B is indexed in I4/mcm, with a = 5.775 Å, c = 4.853 Å, as DFT relaxed it. It started from the Crystallography Open Database's entry 1511330, which PET-MAD relaxed first."], "structure_relaxed_by_PET_MAD": {"cell_angstrom": [[5.775, 0.0, 0.0], [0.0, 17.326, 0.0], [0.0, 0.0, 28.906]], "elements": ["Ta", "Ta", "Ta", "Ta", "Ta", "Ta", "Ta", "Ta", "Ta", "Ta", "Ta", "Ta", "B", "B", "B", "B", "B", "B", "Ta", "Ta", "Ta", "Ta", "Ta", "Ta", "Ta", "Ta", "Ta", "Ta", "Ta", "Ta", "B", "B", "B", "B", "B", "B", "Ta", "Ta", "Ta", "Ta", "Ta", "Ta", "Ta", "Ta", "Ta", "Ta", "Ta", "Ta", "B", "B", "B", "B", "B", "B", "Ta", "Ta", "Ta", "Ta", "Ta", "Ta", "Ta", "Ta", "Ta", "Ta", "Ta", "Ta", "B", "B", "B", "B", "B", "B", "In", "In", "In", "In", "In", "In", "In", "In", "In", "In", "In", "In", "In", "In", "In", "In", "In", "In", "In", "In", "In", "In", "In", "In", "In", "In", "In", "In", "In", "In", "In", "In", "In", "In", "In", "In", "In", "In", "In", "In"], "positions_angstrom": [[4.829, 1.934, 5.5], [4.829, 7.709, 5.5], [4.829, 13.484, 5.5], [0.947, 3.842, 5.5], [0.947, 9.617, 5.5], [0.947, 15.392, 5.5], [1.934, 0.948, 5.5], [1.934, 6.723, 5.5], [1.934, 12.498, 5.5], [3.841, 4.83, 5.501], [3.841, 10.606, 5.501], [3.841, 16.381, 5.501], [2.888, 2.888, 6.632], [2.888, 8.663, 6.632], [2.888, 14.438, 6.632], [0.0, 0.001, 6.638], [0.0, 5.776, 6.638], [0.0, 11.551, 6.638], [1.92, 4.808, 7.89], [1.92, 10.583, 7.89], [1.92, 16.358, 7.89], [4.807, 3.856, 7.889], [4.807, 9.631, 7.889], [4.807, 15.406, 7.889], [3.855, 0.968, 7.889], [3.855, 6.743, 7.889], [3.855, 12.519, 7.889], [0.968, 1.92, 7.89], [0.968, 7.696, 7.89], [0.968, 13.471, 7.89], [0.0, 0.0, 9.082], [0.0, 5.775, 9.082], [0.0, 11.55, 9.082], [2.888, 2.888, 9.082], [2.888, 8.663, 9.082], [2.888, 14.438, 9.082], [4.812, 1.918, 10.34], [4.802, 7.686, 10.343], [4.793, 13.466, 10.342], [0.988, 3.862, 10.346], [0.97, 9.635, 10.338], [0.962, 15.411, 10.338], [1.915, 0.976, 10.34], [1.923, 6.745, 10.341], [1.906, 12.521, 10.342], [3.874, 4.802, 10.347], [3.85, 10.576, 10.34], [3.859, 16.353, 10.339], [2.906, 2.89, 11.621], [2.887, 8.654, 11.619], [2.873, 14.434, 11.608], [5.774, 0.005, 11.618], [5.792, 5.77, 11.626], [5.76, 11.55, 11.611], [1.963, 4.82, 12.813], [1.89, 10.571, 12.821], [1.894, 16.346, 12.783], [4.852, 3.836, 12.809], [4.781, 9.638, 12.786], [4.778, 15.414, 12.82], [3.856, 0.956, 12.788], [3.896, 6.766, 12.837], [3.834, 12.53, 12.797], [1.011, 1.893, 12.836], [0.971, 7.704, 12.792], [0.946, 13.455, 12.797], [5.757, -0.016, 13.497], [5.822, 5.764, 13.466], [5.74, 11.54, 13.446], [2.936, 2.893, 13.463], [2.868, 8.672, 13.502], [2.852, 14.442, 13.443], [5.21, 8.22, 15.317], [9.473, 10.807, 15.316], [6.759, 12.012, 15.557], [9.636, 13.962, 15.554], [6.584, 15.166, 15.321], [8.096, 17.762, 15.316], [4.989, 19.067, 15.304], [7.229, 20.925, 15.406], [4.337, 22.382, 15.395], [7.866, 6.9, 15.309], [8.051, 10.141, 18.004], [5.125, 11.953, 18.122], [8.021, 13.79, 18.129], [5.189, 15.597, 18.059], [8.134, 17.198, 18.19], [5.256, 18.916, 18.206], [8.22, 20.652, 18.156], [5.324, 22.399, 18.156], [8.116, 24.134, 18.216], [5.214, 8.524, 18.219], [9.008, 8.548, 20.707], [6.12, 10.281, 20.707], [9.008, 12.013, 20.707], [6.12, 13.746, 20.707], [9.008, 15.479, 20.707], [6.12, 17.211, 20.707], [9.008, 18.944, 20.707], [6.12, 20.676, 20.707], [9.008, 22.409, 20.707], [6.12, 24.141, 20.707], [4.102, 10.449, 23.406], [6.99, 12.182, 23.406], [4.102, 13.914, 23.406], [6.99, 15.647, 23.406], [4.102, 17.379, 23.406], [6.99, 19.112, 23.406], [4.102, 20.845, 23.406], [6.99, 22.577, 23.406], [4.102, 24.31, 23.406], [6.99, 8.717, 23.406]]}, "structure_relaxed_by_DFT": {"cell_angstrom": [[5.775, 0.0, 0.0], [0.0, 17.326, 0.0], [0.0, 0.0, 28.906]], "elements": ["Ta", "Ta", "Ta", "Ta", "Ta", "Ta", "Ta", "Ta", "Ta", "Ta", "Ta", "Ta", "B", "B", "B", "B", "B", "B", "Ta", "Ta", "Ta", "Ta", "Ta", "Ta", "Ta", "Ta", "Ta", "Ta", "Ta", "Ta", "B", "B", "B", "B", "B", "B", "Ta", "Ta", "Ta", "Ta", "Ta", "Ta", "Ta", "Ta", "Ta", "Ta", "Ta", "Ta", "B", "B", "B", "B", "B", "B", "Ta", "Ta", "Ta", "Ta", "Ta", "Ta", "Ta", "Ta", "Ta", "Ta", "Ta", "Ta", "B", "B", "B", "B", "B", "B", "In", "In", "In", "In", "In", "In", "In", "In", "In", "In", "In", "In", "In", "In", "In", "In", "In", "In", "In", "In", "In", "In", "In", "In", "In", "In", "In", "In", "In", "In", "In", "In", "In", "In", "In", "In", "In", "In", "In", "In"], "positions_angstrom": [[4.829, 1.934, 5.5], [4.829, 7.709, 5.5], [4.829, 13.484, 5.5], [0.947, 3.842, 5.5], [0.947, 9.617, 5.5], [0.947, 15.392, 5.5], [1.934, 0.948, 5.5], [1.934, 6.723, 5.5], [1.934, 12.498, 5.5], [3.841, 4.83, 5.501], [3.841, 10.606, 5.501], [3.841, 16.381, 5.501], [2.888, 2.888, 6.632], [2.888, 8.663, 6.632], [2.888, 14.438, 6.632], [0.0, 0.001, 6.638], [0.0, 5.776, 6.638], [0.0, 11.551, 6.638], [1.92, 4.808, 7.89], [1.92, 10.583, 7.89], [1.92, 16.358, 7.89], [4.807, 3.856, 7.889], [4.807, 9.631, 7.889], [4.807, 15.406, 7.889], [3.855, 0.968, 7.889], [3.855, 6.743, 7.889], [3.855, 12.519, 7.889], [0.968, 1.92, 7.89], [0.968, 7.696, 7.89], [0.968, 13.471, 7.89], [0.0, 0.0, 9.082], [0.0, 5.775, 9.082], [0.0, 11.55, 9.082], [2.888, 2.888, 9.082], [2.888, 8.663, 9.082], [2.888, 14.438, 9.082], [4.82, 1.922, 10.308], [4.813, 7.695, 10.308], [4.795, 13.471, 10.32], [0.979, 3.855, 10.315], [0.967, 9.634, 10.315], [0.96, 15.403, 10.313], [1.925, 0.966, 10.308], [1.932, 6.74, 10.308], [1.908, 12.517, 10.32], [3.867, 4.808, 10.315], [3.847, 10.584, 10.312], [3.855, 16.352, 10.316], [2.91, 2.888, 11.544], [2.896, 8.658, 11.55], [2.864, 14.435, 11.563], [5.783, 0.003, 11.55], [5.797, 5.774, 11.548], [5.753, 11.551, 11.56], [1.978, 4.827, 12.753], [1.894, 10.574, 12.78], [1.911, 16.355, 12.743], [4.867, 3.832, 12.75], [4.799, 9.63, 12.742], [4.782, 15.411, 12.78], [3.858, 0.949, 12.731], [3.902, 6.758, 12.78], [3.813, 12.518, 12.755], [1.016, 1.901, 12.779], [0.972, 7.712, 12.734], [0.925, 13.465, 12.76], [5.763, -0.011, 13.451], [5.828, 5.766, 13.444], [5.73, 11.542, 13.434], [2.942, 2.894, 13.44], [2.876, 8.671, 13.453], [2.844, 14.442, 13.441], [5.149, 8.103, 15.232], [9.615, 10.772, 15.248], [6.992, 12.036, 15.483], [9.912, 13.906, 15.469], [6.756, 15.196, 15.253], [8.039, 17.884, 15.233], [4.961, 19.048, 15.228], [6.994, 21.018, 15.3], [4.102, 22.29, 15.295], [7.846, 6.933, 15.229], [7.976, 10.175, 17.94], [5.039, 11.906, 17.988], [7.935, 13.929, 17.98], [5.102, 15.639, 17.956], [8.085, 17.317, 18.096], [5.216, 18.935, 18.132], [8.177, 20.718, 18.034], [5.283, 22.373, 18.039], [8.083, 24.155, 18.137], [5.173, 8.466, 18.117], [8.991, 8.554, 20.646], [6.103, 10.286, 20.646], [8.991, 12.019, 20.646], [6.103, 13.751, 20.646], [8.991, 15.484, 20.646], [6.103, 17.216, 20.646], [8.991, 18.949, 20.646], [6.103, 20.682, 20.646], [8.991, 22.414, 20.646], [6.103, 24.147, 20.646], [4.085, 10.454, 23.346], [6.972, 12.187, 23.346], [4.085, 13.92, 23.346], [6.972, 15.652, 23.346], [4.085, 17.385, 23.346], [6.972, 19.117, 23.346], [4.085, 20.85, 23.346], [6.972, 22.582, 23.346], [4.085, 24.315, 23.346], [6.972, 8.722, 23.346]]}, "work_of_adhesion_is_capped": "The calculated work to part is larger than the metal's own work of cohesion, so the work of adhesion is the latter. The work to part is the interface's, and a margin of under about 0.1 J/m² doesn't settle which would break first.", "notes_on_the_results": {"warnings": ["The first layer's atoms have moved sideways against one another by 1.2 Å in rms, so that layer has turned or rearranged under the rest of the film, and the results are for that structure. In PET-MAD this placing takes 1.81 J/m² to part, against a median of 1.79 for all 16."]}, "run_times": ["search of a film's placings with PET-MAD (112 atoms): 161 s on 16 vCPUs (AMD EPYC).", "r²SCAN+rVV10 relaxation of a slab, 5 runs (40 to 112 atoms): 55 to 625 s each on 16 vCPUs (AMD EPYC, Intel Xeon)."]}